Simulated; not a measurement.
{"formula": "MgWO4", "space_group": "P2/c", "property": "core-level binding energy in X-ray photoemission", "of": {"line": "Mg 2p3/2"}, "method": {"name": "HSE06 without the valence electrons' spin–orbit coupling, with a core electron taken out of one atom in a supercell of 48 atoms, and the valence electrons relaxed (ΔSCF)", "program": "dft", "known_error": "In our tests without moments, this calculation in HSE06 missed 25 measured lines of B to Ti by 0.45 eV on average, mostly on the low side."}, "notes": ["The hole leaves the supercell charged. The DFT code adds 0.63 eV for its periodic images, with the electrons' permittivity of 3.7 to 4.6 that it gives in r²SCAN.", "Counted from the valence band's top, an energy tells as much of that top as of the atom's charge, and a spectrum that is counted from the Fermi level would lie higher.", "The energies are the calculation's own, with no measured line to set their scale. In the supercell, the DFT code's search for a lower state of the electrons was off. Satellites, vibrations and surfaces are left out.", "The remaining notes are on the crystal's structure and ground state.", "In a wide-gap oxide of Ti, V, Nb, Ta, Mo or W, the gap in r²SCAN is typically 0 to 15% below the measured edge of absorption, by our tests."], "caution": "The crystal's structure or ground state is in some doubt; see the notes after the results.", "structure": {"cell": {"a": 4.685, "b": 5.687, "c": 4.923, "beta": 90.5}, "sites": [["Mg", "2e", 0, 0.1712, 0.25], ["W", "2f", 0.5, 0.6827, 0.25], ["O", "4g", 0.243, 0.1229, 0.5995], ["O", "4g", 0.284, 0.3925, 0.0634]], "relaxed_in": "r²SCAN", "starting_structure": "a measured one from the Crystallography Open Database"}, "values": {"binding_energy_from_the_valence_band_top_eV": 46.78, "counted_from": "the valence band's top"}, "ground_state": {"method": "r²SCAN", "program": "dft", "energy_above_hull_meV_per_atom": 0, "magnetic_order": "none"}, "notes_on_the_results": {"notes": ["The same calculation in plain r²SCAN gives 48.84 eV. Part of that difference is the core's own, and alike in all of the element's crystals.", "The remaining notes are on the crystal's structure and ground state.", "Only estimates put some other structures of this formula higher, so one may still be lower. They rest partly on a stored DFT result in the DFT code's r²SCAN, and partly on a structure that a learned potential relaxed, and DFT didn't."]}, "run_times": {"this_property": ["HSE06 single point (12 atoms, 32 k-points): 15 s on 16 vCPUs (AMD EPYC).", "r²SCAN DFPT permittivity and Born charges with their ground state (12 atoms, 72 k-points, 288-point k-mesh for the field's response in a reduced basis): 76 s on 16 vCPUs (Intel Xeon).", "pydefect, image-charge correction: 2 s on 4 vCPUs (AMD EPYC).", "HSE06 ΔSCF core-level binding energy from a ground state and a spin-polarised core-hole run (48 atoms, 2×2×2 k-mesh): 11 min on 16 vCPUs (AMD EPYC).", "r²SCAN single point (12 atoms, 32 k-points): 2 s on 4 vCPUs (AMD EPYC).", "r²SCAN ΔSCF core-level binding energy from a ground state and a spin-polarised core-hole run (48 atoms, 2×2×2 k-mesh): 40 s on 16 vCPUs (AMD EPYC).", "Together these used 3.6 vCPU-hours."]}}